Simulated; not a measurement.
{"what": "The passage of one Mo atom through monolayer 1H-WSe₂ with O in place of one Se of the upper face.", "series": ["Metals through monolayer 1H-WSe₂ with O in place of one Se of the upper face (the metal changes)", "Mo through openings in monolayer 1H-WSe₂ (the opening changes)", "Mo through sheets with O in place of one chalcogen of the upper face (the sheet changes)"], "method": "Plane-wave PAW DFT in our DFT code, with a smooth cutoff about 540 eV, Gaussian smearing of 0.01 eV, a dipole correction and a search for lower electronic states at each minimum and top. Structures, and every value that names no other method, are from r²SCAN+rVV10 on Γ alone, at its own lattice constant. The values of HSE06+rVV10, rev-vdW-DF2, RPBE are single points at those structures, and not their own minima or saddles. HSE06's rVV10 has our DFT code's own fitted damping. RPBE has no dispersion. Each value under energies includes the change that r²SCAN+rVV10 gave on a Γ-centred 3×3 k-mesh. The periodic cell is neutral, with one guest, and the sheet free-standing, with no substrate, metal film or field. Energies are static, with no zero-point or thermal terms, and with collinear spin and no spin–orbit coupling.", "search": "The learned potential PET-MAD-S 1.6 proposed the structures: it dropped the atom on up to ten spots of each face (or of one, where they're alike) and put it at 16 random places in the sheet, all within 2.5 Å of the defect's middle, and relaxed 14 ways through, of which 3 had their minima relaxed in DFT. The minima and tops given here were then relaxed in r²SCAN+rVV10, with every atom free and the cell fixed, the tops by a climbing elastic band. The atom was also dropped into the widest channel, and straight over the potential's best landing, in r²SCAN+rVV10 itself. The path is the lowest over all those hops, which may be joined through copies by symmetry. Hops that looked far lower than the highest weren't climbed. No path was tried on which the atom stays behind in place of one of the sheet's, so a lower route may exist.", "lab_check": "The barriers are unchecked, as we found no measured one for a metal's passage through a known opening. Against related measurements, mostly on supported sheets or bulk crystals, r²SCAN+rVV10 missed two of our marks. Taking a top under the free atom's energy plus 0.3 eV as passable, it gave 4 of 5 reported outcomes (3 of them inferred with DFT's help), but not the only one that was blocked, Au at bilayer silica. For K on graphene it gave a binding 46% (0.46 eV) stronger, and a height just over 7% lower, than those on graphite, against marks of 25% and 7%. It met our marks on 6 bond lengths in graphene's holes (1.2% off on average; 4 are EXAFS fits of N-doped carbon powders) and on adatoms' sites and magnetism (5 of 6 right, but not Co's site).", "known_errors": "The search can miss a lower path or minimum. A second one, with other random starts and twice the effort, moved 5 of 58 random cases' barriers by over 0.1 eV: one down by 0.4 eV (53%), and four up by 8 to 14%. Another learned potential led DFT to a barrier over 0.1 eV lower in 2 of 27 (by 4 to 5%), and to such a deeper minimum in 1 of 28 (by 7% of its binding). Cells about twice as large moved 10 barriers by 0.05 eV on average (1.5% of their mean, but 45% of the smallest), and their binding energies by up to 7%, though the cases that depend most on the k-mesh weren't among them. In 4 cases VASP, on the same structures, differed by up to 0.02 eV in the barrier (at most 8%) and up to 0.13 eV in the binding energy (29% of that one).", "definitions": "A minimum counts if the guest has pulled none of the sheet's atoms from its place and lies within 3.3 Å of the defect's axis, or else only where no other was found. A landing is the lowest such one that an atom dropped from that side relaxed into, which can lie within the sheet, or at which the proposed paths stopped at over 2.2 Å from the middle on that side, if the way from there has the same top. A barrier is the path's top over that landing, so it leaves out the energy to get away again afterwards. The binding energy is the free atom's and the empty sheet's, less that of the deepest minimum that counts, which needn't lie on the path. A height is over the sheet's middle plane, as that lies about the atom. The solid metal is bcc Mo.", "empty_sheet": {"cell": "W27Se53O1", "unstrained_lattice_constant_A": 3.299, "faces_are_alike": false, "widest_straight_channel_radius_to_the_nuclei_A": 1.84, "cell_moment_muB": {"r²SCAN+rVV10": 0.0, "HSE06+rVV10": 0.0, "rev-vdW-DF2": 0.0, "RPBE": 0.0}, "highest_filled_and_lowest_empty_level_from_the_upper_vacuum_eV": {"r²SCAN+rVV10": [-5.39, -3.72], "HSE06+rVV10": [-5.61, -3.57]}, "about": "This is the lowest form that was found from starts near the plain cut. One whose atoms have hopped to other sites could be lower.", "largest_move_as_the_opening_relaxed_A": 0.24}, "free_atom_moment_muB": {"r²SCAN+rVV10": 6.0, "HSE06+rVV10": 6.0, "rev-vdW-DF2": 6.0, "RPBE": 6.0}, "outcome": "In r²SCAN+rVV10 the cell's moment is 6 μB at the upper landing and 2 at the top, so the barrier assumes that the spin changes freely on the way.", "energies": {"barrier_from_above_eV": {"r²SCAN+rVV10": 0.99, "HSE06+rVV10": 1.05, "rev-vdW-DF2": 0.31, "RPBE": 0.6}, "barrier_from_below_eV": {"r²SCAN+rVV10": 0.83, "HSE06+rVV10": 0.91, "rev-vdW-DF2": 0.17, "RPBE": 0.59}, "binding_energy_eV": {"r²SCAN+rVV10": 1.67, "HSE06+rVV10": 1.63, "rev-vdW-DF2": 2.49, "RPBE": 1.24}, "top_over_the_free_atom_eV": {"r²SCAN+rVV10": 0.12, "HSE06+rVV10": 0.17, "rev-vdW-DF2": -0.65, "RPBE": 0.34}, "top_over_the_deepest_minimum_eV": {"r²SCAN+rVV10": 1.79, "HSE06+rVV10": 1.79, "rev-vdW-DF2": 1.85, "RPBE": 1.58}, "deepest_minimum_over_the_solid_metal_eV": {"r²SCAN+rVV10": 4.32}, "top_over_the_solid_metal_eV": {"r²SCAN+rVV10": 6.11}, "deepest_minimum_over_an_adatom_on_the_perfect_sheet_eV": {"r²SCAN+rVV10": -0.95, "HSE06+rVV10": -0.87, "rev-vdW-DF2": -1.67, "RPBE": -0.99}, "top_over_an_adatom_on_the_perfect_sheet_eV": {"r²SCAN+rVV10": 0.84, "HSE06+rVV10": 0.92, "rev-vdW-DF2": 0.18, "RPBE": 0.59}}, "agreement": {"barrier_from_above": "The 4 functionals span 0.74 eV (75% of r²SCAN+rVV10's value), and agree on the sign.", "binding_energy": "The 4 functionals span 1.25 eV (75% of r²SCAN+rVV10's value), and agree on the sign.", "top_over_the_free_atom": "The 4 functionals span 0.99 eV (825% of r²SCAN+rVV10's value), and differ in sign."}, "rates": {"about": "log₁₀ of the passages a second of an atom at the upper landing, by Arrhenius's law with an assumed, and not calculated, attempt frequency of 10¹³ per second. It leaves out getting away on the far side, and the atom's leaving by easier ways.", "at_100_C": {"r²SCAN+rVV10": -0.4, "HSE06+rVV10": -1.2, "rev-vdW-DF2": 8.8, "RPBE": 4.9, "spread_in_decades": 10.0}, "at_400_C": {"r²SCAN+rVV10": 5.6, "HSE06+rVV10": 5.1, "rev-vdW-DF2": 10.7, "RPBE": 8.5, "spread_in_decades": 5.5}}, "landing_from_above": {"height_A": 3.34, "nearest_neighbours_A": {"O": [2.42], "Se": [2.98, 2.98], "W": [3.48]}, "guest_hirshfeld_moment_muB": 5.03, "guest_bader_charge_e": 0.42, "largest_move_of_a_sheet_atom_A": 0.03, "cell_moment_muB": {"r²SCAN+rVV10": 6.0, "HSE06+rVV10": 6.0, "rev-vdW-DF2": 6.0, "RPBE": 6.0}, "highest_filled_and_lowest_empty_level_from_the_upper_vacuum_eV": {"r²SCAN+rVV10": [-4.21, -3.77], "HSE06+rVV10": [-4.22, -3.61]}}, "landing_from_below": {"height_A": -3.78, "nearest_neighbours_A": {"Se": [2.83, 2.85, 2.85]}, "guest_hirshfeld_moment_muB": 5.02, "guest_bader_charge_e": 0.34, "largest_move_of_a_sheet_atom_A": 0.05, "cell_moment_muB": {"r²SCAN+rVV10": 6.0, "HSE06+rVV10": 6.0, "rev-vdW-DF2": 6.0, "RPBE": 6.0}, "highest_filled_and_lowest_empty_level_from_the_upper_vacuum_eV": {"r²SCAN+rVV10": [-4.33, -3.73], "HSE06+rVV10": [-4.3, -3.6]}}, "deepest_minimum": {"height_A": -1.54, "nearest_neighbours_A": {"W": [2.19], "Se": [2.39, 2.39, 2.42]}, "guest_hirshfeld_moment_muB": 0.0, "guest_bader_charge_e": 0.81, "sheet_bonds_opened": ["Se–W from 2.54 to 3.56 Å", "Se–W from 2.53 to 3.76 Å", "Se–W from 2.53 to 3.76 Å"], "largest_move_of_a_sheet_atom_A": 1.0, "cell_moment_muB": {"r²SCAN+rVV10": 0.0, "HSE06+rVV10": 0.0, "rev-vdW-DF2": 0.0, "RPBE": 0.0}, "highest_filled_and_lowest_empty_level_from_the_upper_vacuum_eV": {"r²SCAN+rVV10": [-5.0, -3.66], "HSE06+rVV10": [-5.25, -3.49]}}, "top_of_the_path": {"height_A": -2.48, "nearest_neighbours_A": {"Se": [2.38, 2.39, 2.44], "W": [2.55]}, "guest_hirshfeld_moment_muB": 1.65, "guest_bader_charge_e": 0.67, "sheet_bonds_opened": ["Se–W from 2.54 to 3.21 Å", "Se–W from 2.53 to 3.07 Å"], "largest_move_of_a_sheet_atom_A": 0.64, "cell_moment_muB": {"r²SCAN+rVV10": 2.0, "HSE06+rVV10": 2.0, "rev-vdW-DF2": 2.0, "RPBE": 2.0}, "highest_filled_and_lowest_empty_level_from_the_upper_vacuum_eV": {"r²SCAN+rVV10": [-4.79, -4.14], "HSE06+rVV10": [-5.1, -3.95]}, "energy_of_bending_the_sheet_alone_eV": 2.72}, "lower_minimum_with_an_atom_of_the_sheet_out_of_its_place": {"under_the_deepest_that_counts_eV": 0.81, "height_A": 1.85, "from_the_axis_A": 3.33, "nearest_neighbours_A": {"Se": [2.27, 2.57, 2.64], "W": [2.6, 2.64, 2.99]}, "sheet_bonds_opened": ["Se–W from 2.55 to 4.48 Å", "Se–W from 2.55 to 4.48 Å", "Se–W from 2.52 to 3.98 Å"]}, "path": {"about": "From above to below, in r²SCAN+rVV10, without the finer mesh. Energies count from the landing from above, and the images' include the smearing's entropy.", "steps": [{"minimum_eV": 0.0, "height_A": 3.34, "nearest_neighbours_A": {"O": [2.42], "Se": [2.98, 2.98], "W": [3.48]}}, {"hop": "climbed", "top_eV": 0.29, "images_height_A": [3.34, 2.86, 2.65, 2.52, 2.35], "images_eV": [0.0, 0.24, 0.29, 0.16, 0.07], "images_cell_moment_muB": [6.0, 6.0, 4.0, 4.0, 4.0]}, {"minimum_eV": 0.07, "height_A": 2.35, "nearest_neighbours_A": {"O": [2.14], "Se": [2.39, 2.75, 2.79], "W": [2.63, 3.36]}}, {"hop": "climbed", "top_eV": 0.74, "images_height_A": [2.35, 1.97, 1.66, 1.28, 0.86], "images_eV": [0.07, 0.28, 0.35, 0.74, 0.08], "images_cell_moment_muB": [4.0, 2.0, 2.0, 0.0, 0.0]}, {"minimum_eV": 0.08, "height_A": 0.86, "nearest_neighbours_A": {"O": [2.11], "Se": [2.44, 2.49, 2.69, 2.87], "W": [2.45, 2.74, 2.84]}}, {"hop": "climbed", "top_eV": 0.55, "images_height_A": [0.86, 0.73, 0.56, 0.31, 0.04, -0.04], "images_eV": [0.08, 0.14, 0.31, 0.55, 0.11, 0.02], "images_cell_moment_muB": [0, 0, 0, 0, 0, 0]}, {"minimum_eV": 0.02, "height_A": -0.04, "nearest_neighbours_A": {"O": [2.2], "Se": [2.48, 2.52, 2.59, 2.65, 2.66], "W": [2.49, 2.54, 2.57]}}, {"hop": "climbed", "top_eV": 0.46, "images_height_A": [-0.04, -0.15, -0.32, -0.72, -0.89], "images_eV": [0.02, 0.46, 0.22, 0.3, 0.22], "images_cell_moment_muB": [0, 0, 0, 0, 0], "its_dips_relaxed": [{"minimum_eV": 0.22, "height_A": -0.35, "nearest_neighbours_A": {"O": [2.22], "W": [2.44, 2.5, 2.57], "Se": [2.48, 2.51, 2.62, 2.79, 2.79]}}]}, {"minimum_eV": 0.22, "height_A": -0.89, "nearest_neighbours_A": {"Se": [2.41, 2.46, 2.53, 2.71, 2.8], "W": [2.46, 2.68, 2.9]}}, {"hop": "climbed", "top_eV": 0.98, "images_height_A": [-0.89, -1.05, -1.48, -1.7, -1.98, -2.48, -2.96, -3.78], "images_eV": [0.22, 0.39, 0.16, 0.44, 0.64, 0.98, 0.54, 0.16], "images_cell_moment_muB": [0.0, 0.0, 0.0, 0.0, 2.0, 2.0, 4.0, 6.0], "its_dips_relaxed": [{"minimum_eV": 0.14, "height_A": -1.54, "nearest_neighbours_A": {"W": [2.3, 2.9, 2.94], "Se": [2.39, 2.42, 2.64, 2.64]}}]}, {"minimum_eV": 0.16, "height_A": -3.78, "nearest_neighbours_A": {"Se": [2.83, 2.85, 2.85]}}], "crosses_this_far_from_the_axis_A": 1.7, "higher_paths_tops_eV": [1.23, 1.86]}, "structures": {"about": "Cartesian positions in Å, from r²SCAN+rVV10, of the guest and of 24 of the sheet's atoms about its way.", "cell": [[14.846, 8.572, 0.0], [-14.846, 8.572, 0.0], [0.0, 0.0, 17.0]], "empty": ["W 3.28 -1.89 -0.03", "W 1.55 0.89 -0.09", "Se 3.20 0.01 1.63", "Se 3.30 0.01 -1.69", "W 4.93 0.96 0.00", "W -1.55 0.89 -0.09", "O 0.00 0.00 0.94", "Se 0.00 0.00 -1.90", "Se -1.61 2.77 1.63", "Se -1.66 2.85 -1.69", "W 0.00 3.79 -0.03", "Se 1.61 2.77 1.63", "Se 1.66 2.85 -1.69", "W 3.29 3.79 0.00", "Se 4.93 2.85 1.68", "Se 4.95 2.86 -1.65", "W -3.28 -1.89 -0.03", "Se -1.59 -2.78 1.63", "Se -1.64 -2.86 -1.69", "W 0.00 -1.79 -0.09", "Se 1.59 -2.78 1.63", "Se 1.64 -2.86 -1.69", "Se -3.20 0.01 1.63", "Se -3.30 0.01 -1.69"], "landing_from_above": ["Mo 0.70 0.41 3.24", "W 3.28 -1.89 -0.02", "W 1.56 0.90 -0.10", "Se 3.20 0.00 1.65", "Se 3.30 0.01 -1.69", "W 4.93 0.96 0.00", "W -1.56 0.89 -0.10", "O -0.01 0.00 0.97", "Se 0.00 0.00 -1.89", "Se -1.61 2.76 1.63", "Se -1.66 2.85 -1.69", "W 0.00 3.78 -0.02", "Se 1.60 2.77 1.65", "Se 1.66 2.85 -1.69", "W 3.29 3.79 0.00", "Se 4.94 2.85 1.68", "Se 4.96 2.86 -1.66", "W -3.28 -1.89 -0.03", "Se -1.59 -2.77 1.63", "Se -1.64 -2.87 -1.70", "W 0.00 -1.79 -0.10", "Se 1.58 -2.77 1.63", "Se 1.64 -2.86 -1.69", "Se -3.20 0.01 1.63", "Se -3.30 0.01 -1.70"], "landing_from_below": ["Mo 1.77 1.02 -3.88", "W 3.28 -1.90 -0.03", "W 1.55 0.90 -0.12", "Se 3.20 0.01 1.61", "Se 3.32 0.00 -1.71", "W 4.93 0.96 0.00", "W -1.55 0.90 -0.10", "O 0.00 0.00 0.92", "Se -0.02 -0.01 -1.94", "Se -1.61 2.77 1.63", "Se -1.67 2.85 -1.70", "W -0.01 3.79 -0.03", "Se 1.61 2.76 1.61", "Se 1.66 2.87 -1.71", "W 3.30 3.79 0.00", "Se 4.93 2.85 1.68", "Se 4.96 2.87 -1.66", "W -3.28 -1.89 -0.03", "Se -1.59 -2.77 1.63", "Se -1.64 -2.87 -1.69", "W 0.00 -1.79 -0.10", "Se 1.59 -2.77 1.63", "Se 1.63 -2.87 -1.70", "Se -3.20 0.01 1.63", "Se -3.30 0.01 -1.69"], "deepest_minimum": ["Mo -1.64 0.95 -1.29", "W 3.32 -1.92 -0.07", "W 1.69 0.85 -0.14", "Se 3.28 -0.02 1.60", "Se 3.41 -0.01 -1.75", "W 4.97 0.94 -0.01", "W -1.33 0.77 0.88", "O 0.33 -0.19 1.00", "Se 0.33 -0.19 -2.12", "Se -1.71 3.03 1.77", "Se -1.66 3.25 -1.93", "W -0.03 3.83 -0.03", "Se 1.59 2.74 1.60", "Se 1.65 2.86 -1.68", "W 3.28 3.78 0.01", "Se 4.92 2.83 1.68", "Se 4.95 2.87 -1.65", "W -3.33 -1.89 -0.03", "Se -1.57 -2.75 1.60", "Se -1.65 -2.86 -1.68", "W 0.11 -1.88 -0.15", "Se 1.66 -2.83 1.60", "Se 1.71 -2.95 -1.75", "Se -3.47 -0.04 1.77", "Se -3.65 -0.19 -1.93"], "top_of_the_path": ["Mo 1.54 0.98 -2.69", "W 3.31 -1.93 -0.01", "W 1.72 0.79 -0.15", "Se 3.29 -0.02 1.65", "Se 3.51 -0.10 -1.73", "W 4.99 0.97 0.03", "W -1.61 0.91 -0.22", "O 0.02 0.04 0.67", "Se -0.46 -0.24 -2.28", "Se -1.58 2.74 1.55", "Se -1.72 2.88 -1.77", "W -0.04 3.83 -0.12", "Se 1.59 2.72 1.48", "Se 1.65 3.26 -1.98", "W 3.31 3.81 -0.04", "Se 4.92 2.86 1.68", "Se 4.99 2.86 -1.67", "W -3.29 -1.90 -0.05", "Se -1.58 -2.75 1.60", "Se -1.69 -2.94 -1.71", "W -0.03 -1.81 -0.19", "Se 1.56 -2.74 1.60", "Se 1.66 -2.89 -1.72", "Se -3.17 0.03 1.58", "Se -3.42 0.01 -1.72"]}, "run_times": ["relaxation with r²SCAN+rVV10 in our DFT code (3 atoms): 8 s on 8 vCPUs (AMD EPYC).", "starting structures, relaxed by the learned potential PET-MAD-S 1.6 (81 atoms): 41 s on 4 vCPUs (AMD EPYC).", "r²SCAN+rVV10 relaxations in our DFT code, with searches for lower electronic states, 36 runs (81 to 82 atoms): 166 to 1,578 s each on 16 vCPUs (AMD EPYC, Intel Xeon).", "a search for resting places and paths, by the learned potential PET-MAD-S 1.6 (82 atoms): 1,867 s on 8 vCPUs (AMD EPYC).", "r²SCAN+rVV10 climbing elastic band in our DFT code, with a search for lower electronic states at its top, 19 runs (82 atoms): 684 to 5,758 s each on 16 vCPUs (AMD EPYC).", "single points in our DFT code, with searches for lower electronic states, by r²SCAN+rVV10, rev-vdW-DF2, RPBE, 6 runs (1 to 82 atoms): 38 to 1,875 s each on 16 vCPUs (AMD EPYC).", "HSE06+rVV10 single point in our DFT code, started from r²SCAN+rVV10's, with searches for lower electronic states, 6 runs (1 to 82 atoms): 14 to 82 s each on one H200.", "single points in our DFT code, with searches for lower electronic states, by r²SCAN+rVV10 (81 atoms): 288 s on 16 vCPUs (AMD EPYC).", "r²SCAN+rVV10 relaxation of the solid metal in our DFT code (1 atoms): 10 s on 8 vCPUs (AMD EPYC)."]}